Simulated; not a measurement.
{"formula": "Ba3CoNb2O9", "space_group": "P-3m1", "property": "quasiparticle band gap", "method": {"name": "G₀W₀ from r²SCAN, without phonons or spin–orbit coupling, but for the values that name the coupling", "program": "VASP 6.6.1", "known_error": "In our tests on 16 magnetic insulators of 3d metals, G₀W₀ from r²SCAN missed the measured gap, mostly an optical one, by 0.35 eV on average and by 1.1 at worst, and was usually too narrow."}, "notes": ["The d orbitals of Co are filled as in the ground state, but neither r²SCAN nor G₀W₀ has a U.", "Whether the gap is direct is judged in the zone of the magnetic cell, which is twice as large as the crystal's primitive cell and folds its bands.", "VASP gives the quasiparticle levels, in the ground state's magnetic order, and our own scripts extrapolate them in k-points and basis and interpolate them between k-points.", "The remaining notes are on the crystal's structure and ground state.", "r²SCAN+U can choose the wrong magnetic order, or give one to a crystal that really has none."], "values": {"band_gap_eV": 2.39, "gap_type": "indirect, but nearly direct", "least_direct_gap_eV": 2.53, "numerical_error_eV": 0.17, "band_gap_with_spin_orbit_eV": 2.39, "band_gap_in_r²SCAN_eV": 1.24, "quasiparticle_weight_at_valence_top": 0.65, "quasiparticle_weight_at_conduction_bottom": 0.7}, "structure": {"cell": {"a": 5.783, "c": 7.114}, "sites": [["Ba", "1a", 0, 0, 0], ["Ba", "2d", "1/3", "2/3", 0.3357], ["Co", "1b", 0, 0, 0.5], ["Nb", "2d", "1/3", "2/3", 0.8227], ["O", "3e", 0.5, 0, 0], ["O", "6i", 0.1722, 0.8278, 0.6753]], "relaxed_in": "r²SCAN+U (U = 2.3 eV on Co)", "starting_structure": "a calculated one from the Materials Project"}, "ground_state": {"method": "r²SCAN+U", "program": "our DFT code", "energy_above_hull_meV_per_atom": 0, "band_gap_eV": 2.54, "magnetic_order": "antiferromagnetic"}, "notes_on_the_results": {"notes": ["By their charge within the atoms' spheres, the states at the top are 77% Co d and 13% O p, and those at the bottom 52% Co d and 21% Nb d. In these runs r²SCAN's own gap is 1.24 eV. The electrons' permittivity ε∞, in the RPA on r²SCAN's orbitals, is 4.9 on the finest mesh. The quasiparticles' weights Z are 0.65 at the top and 0.70 at the bottom.", "Convergence: meshes of 2 and 8 k-points, with the screening and the empty bands cut off at 100 eV, put the two edge states 2.59 eV apart. Extrapolating the mesh changes that by 0.00 eV, and extrapolating the basis by −0.20 eV. These steps are numerical, and only their sum is G₀W₀'s gap. The basis's effect was found on a coarse mesh, in the chemical cell with parallel spins, with cutoffs of up to 390 eV, and carried to these states by a fit on their orbitals. The gap's numerical error is about ±0.17 eV, mostly from the basis.", "With spin–orbit coupling and the spins along c, the gap is 2.39 eV. The shifts are those of like states in self-consistent r²SCAN+U, at the edges' k-points and others near them in energy. That run has a U of 4 eV, starts from the collinear filling of the d orbitals, and tries no other."]}, "run_times": {"this_property": ["VASP, G₀W₀@r²SCAN quasiparticle energies with ground states in r²SCAN+U and r²SCAN, 2 runs (100 eV screening cutoff, spin-polarised): 5.2 min (15 atoms, 4 k-points, 528 bands) and 21 min (30 atoms, 2 k-points, 1,056 bands) on 16 vCPUs (AMD EPYC).", "VASP, G₀W₀@r²SCAN quasiparticle energies with ground states in r²SCAN+U and r²SCAN, 3 runs (spin-polarised): from 28 min (15 atoms, 4 k-points, 2,016 bands, 260 eV screening cutoff) to 1.9 h (15 atoms, 4 k-points, 3,680 bands, 390 eV screening cutoff) on 32 vCPUs, summing to 4.2 h.", "VASP, r²SCAN+U band energies with and without spin–orbit coupling, including ground states in r²SCAN+U and r²SCAN (30 atoms, 2 k-points, spin-polarised): 42 min on 16 vCPUs (Intel Xeon).", "Together these used 154 vCPU-hours."]}}